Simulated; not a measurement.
{"formula": "HfPdCu4", "space_group": "F-43m", "property": "relaxed structure and formation energy", "method": {"name": "r²SCAN", "program": "dft", "known_error": "On alloys and other crystals with few anions or none in our tests, it missed measured formation enthalpies by 0.05 eV per atom and volumes by 1.5% on average. Its competing phases and elements may have used any of our builds. Put on one zero, their energies agreed within 0.13 meV per atom in nine of ten, but about one magnetic run in fifty ended in another state."}, "notes": ["A learned potential took the relaxation's first steps, and DFT finished it. No distortion of lower symmetry was looked for, except any that an order of spins or orbitals brings, so the crystal may be unstable against one.", "The values with spin–orbit coupling rest on a further run, with no atom moved. All the others leave it out.", "The hull is built from a list of measured and predicted phases of these elements, in the same method. Most of those were relaxed by a learned potential and then loosely by DFT, which in a few left the potential's cell as it was.", "In our tests the cohesive energies of 22 transition metals missed by 0.4 eV per atom on average, and a compound carries its elements' errors in proportion.", "The states at the Fermi level are averaged over about 0.1 eV.", "The formation energy is relative to hcp Hf, fcc Pd (ferromagnetic in r²SCAN, unlike the real metal; the moments lower that metal by about 10 meV per Pd atom) and fcc Cu.", "Our list of phases has no other structure of this formula, so none was compared."], "values": {"formation_energy_eV_per_atom": -0.333, "energy_above_hull_meV_per_atom": 0, "cohesive_energy_eV_per_atom": 4.67, "band_gap_eV": 0.0, "states_at_fermi_level_per_eV_per_atom": 0.37, "unenhanced_sommerfeld_coefficient_mJ_per_K2_per_mol_of_atoms": 0.87, "density_g_per_cm3": 11.22, "volume_Å3_per_atom": 13.29, "magnetic_order": "none", "formation_energy_with_spin_orbit_eV_per_atom": -0.333, "band_gap_with_spin_orbit_eV": 0.0, "states_at_fermi_level_with_spin_orbit_per_eV_per_atom": 0.36, "dimensions_of_bonding": 3, "is_polar": false, "nearest_neighbours_Å": {"Cu–Cu": 2.41, "Hf–Cu": 2.83, "Pd–Cu": 2.83}, "neighbours": {"Hf": "12 Cu at 2.83 Å and 4 Pd at 2.96 Å", "Pd": "12 Cu at 2.83 Å and 4 Hf at 2.96 Å", "Cu": "6 Cu (3 at 2.41 and 3 at 2.43 Å), 3 Pd at 2.83 Å and 3 Hf at 2.83 Å [icosahedron]"}, "lowest_mixture_of_other_formulas": [{"formula": "HfCu5", "space_group": "F-43m", "share_of_atoms": 0.667, "formation_energy_eV_per_atom": -0.133, "structure_is_by_analogy": true}, {"formula": "HfPd3", "space_group": "P6_3/mmc", "share_of_atoms": 0.222, "formation_energy_eV_per_atom": -0.881, "structure_is_from": "the Materials Project"}, {"formula": "Cu", "share_of_atoms": 0.111}], "energy_above_that_mixture_meV_per_atom": -48}, "structure": {"cell": {"a": 6.833}, "sites": [["Hf", "4a", 0, 0, 0], ["Pd", "4c", 0.25, 0.25, 0.25], ["Cu", "16e", 0.6245, 0.6245, 0.6245]], "relaxed_in": "r²SCAN", "before_relaxation": {"source": "a calculated one from the Open Quantum Materials Database", "space_group": "F-43m", "cell": {"a": 6.879}, "sites": [["Hf", "4a", 0, 0, 0], ["Pd", "4c", 0.25, 0.25, 0.25], ["Cu", "16e", 0.6246, 0.6246, 0.6246]]}}, "notes_on_the_results": {"notes": ["The relaxed crystal is itself among the listed phases, one from OQMD.", "No lower state came from starting with parallel or opposed spins."]}, "run_times": {"relaxation_and_ground_state": ["The learned potential PET-MAD, first guess at the structure, which DFT may not use (6 atoms): 12 s on 4 vCPUs (AMD EPYC).", "r²SCAN single point, 9 runs: from 6 s (6 atoms, 432 k-points, light settings) to 27 s (12 atoms, 216 k-points, spin-polarised, light settings) on 4 vCPUs (AMD EPYC), summing to 1.9 min.", "r²SCAN relaxation (6 atoms, 8×8×8 k-mesh, 5 steps): 12 s on 4 vCPUs (AMD EPYC).", "r²SCAN single point with band energies (6 atoms, 8×8×8 k-mesh, bands at 108 k-points): 22 s on 4 vCPUs (AMD EPYC).", "r²SCAN single point with density of states (6 atoms, 6×6×6 k-mesh, 12×12×12 k-mesh for the density of states): 16 s on 4 vCPUs (AMD EPYC).", "r²SCAN+SOC single point with density of states (6 atoms, 6×6×6 k-mesh, 12×12×12 k-mesh for the density of states): 13 s on 16 vCPUs (AMD EPYC).", "Together these used 15 vCPU-minutes."]}}